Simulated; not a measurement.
{"series": "Selective deposition: a molecule's loss from a layer of SiMe₃(NMe₂) [(dimethylamino)trimethylsilane] on β-Si₃N₄(0001) with 6.0 OH and 6.0 NH per nm², by each co-reactant", "what_changes": "the co-reactant", "about": "These values are gathered from the members' own records, and the series may have further members that aren't given here. A pair of members is compared in the methods that have both. The methods disagree on it if two put it in opposite orders, each by more than any stated margin, and it's otherwise too close to tell if one is within that margin. Signs are counted likewise. A percentage is null where the mean size is within the margin. Agreement between methods doesn't show that they're right.", "quantities": [{"quantity": "the energy of the fastest reaction's top, from the reactants, in eV", "methods_and_checks": ["Each member is the first loss from one small, full layer, of a molecule from its better-held half (or of the nearest pairs, for a disulfide). A molecule's going back as it came is left out of the losses by heat. Which sorts were searched depends on what lies near those molecules, such as a proton of the face's, so a difference between members may be their packings' doing. A lower path, or another reaction altogether, may exist. Plane-wave PAW DFT on slabs in the DFT code. Learned potentials proposed the structures, r²SCAN+rVV10 converged them, and any other method is a single point on those. Energies have no zero-point terms. The fastest of the searched reactions is taken for each member, by transition-state theory at 250 °C and 10 Pa, so its sort can change along the series. No rate can exceed the gas's collisions with a site. A star marks what is bound to the surface, and an amorphous face is one small patch, whose sites may not be typical. A product can fall back until its by-product leaves, or until a further step uses it up, which is assumed to take a second. An H atom that splits off an arriving molecule on a metal is assumed not to return. This method's transition states missed our check against measurements: r²SCAN+rVV10 put 18 of 19, mostly of small molecules on silicon and metals, lower against the gas than experiments do, and was off by 0.38 eV on average (76% of their mean size, or 3.7 decades in a rate at 250 °C), and rev-vdW-DF2 by 0.30 eV (59%). A second check judged r²SCAN+rVV10's mean errors by pass marks that we fixed beforehand. Its measurements are mostly of small molecules, and its desorptions mostly of weakly bound ones, near 200 K. The 55 free-energy barriers to desorption from metals were 22% off, mostly too high, which passes, but is no better than guessing one value for all (rev-vdW-DF2 was 30% off, mostly too low, and misses). Without Au and Ag r²SCAN+rVV10's error is 32%, which would miss. The 31 on bare oxides and graphite were 18% off, which passes (rev-vdW-DF2 was 29% off, and misses). The 20 prefactors of desorption were 1.5 decades off, mostly too high, which only just passes, but is no better than guessing one value for all. The 16 free-energy barriers to a first reaction on metals were 26% off, mostly too low, which misses (rev-vdW-DF2 was 26% off, mostly too low, and misses). The 14 free-energy barriers to a layer's decomposition on metals were 51% off, mostly too high, which misses, and is no better than guessing one value for all (rev-vdW-DF2 was 50% off, and misses). The worst was four times too high, in a perfect layer that left its fragments no free site, and 3 more layers gave no value. The 10 chances that a precursor reacts at a collision were 4.2 decades off, too high in 8, which misses, and is no better than guessing one value for all (rev-vdW-DF2 was 4.0 decades off, too high in 8, and misses). About half of those references are our estimates from the dose that saturates a face, whereas the calculation is for its best site. The 12 chances that H₂ or CH₄ reacts at a collision with a metal were 1.6 decades off, too high in 12, which passes (rev-vdW-DF2 was 1.0 decades off, too high in 10, and passes). The 43 full layers' densities were 27% off, which misses. On metals the outcome was right for 42 of 43 molecules that react on heating, and 18 of 27 that leave whole, which misses. Another 5 of its slowest cases hadn't ended. No rate was checked for a precursor of Mo, Ru or Hf, on a native oxide, or for any precursor on a layer. These are calculated steps on ideal slabs, and no forecast of whether or where a film grows, even where the methods agree. A rule that we built on such steps called 22 of 50 published cases of selective deposition rightly (44%), where always saying “no selectivity” gets 25."], "members": [{"member": "H₂ [hydrogen]", "note": "C₃H₉Si* + H₂ → C₃H₁₀Si + H*.", "r²SCAN+rVV10": 2.6, "rev-vdW-DF2": 2.52, "optB88-vdW": 2.59, "HSE06-D3(BJ)": 2.61, "ωB97M-V": 2.74}, {"member": "H₂O [water]", "note": "C₃H₉Si* + H₂O → C₃H₁₀OSi + H*.", "r²SCAN+rVV10": 1.07, "rev-vdW-DF2": 1.09, "optB88-vdW": 1.1, "HSE06-D3(BJ)": 1.22, "ωB97M-V": 1.17}], "agreement": {"margin": 0.03, "all methods": {"on_each_member's_sign": {"agree": 2, "disagree": 0}, "on_each_pair's_order": {"agree": 1, "disagree": 0}}, "rev-vdW-DF2 against r²SCAN+rVV10": {"on_each_member's_sign": {"agree": 2, "disagree": 0}, "on_each_pair's_order": {"agree": 1, "disagree": 0}, "mean_difference": -0.03, "mean_absolute_difference_as_percent_of_the_mean_size": 2.7, "mean_absolute_difference_in_changes_between_members_as_percent_of_their_mean_size": 6.5}, "optB88-vdW against r²SCAN+rVV10": {"on_each_member's_sign": {"agree": 2, "disagree": 0}, "on_each_pair's_order": {"agree": 1, "disagree": 0}, "mean_difference": 0.01, "mean_absolute_difference_as_percent_of_the_mean_size": 1.1, "mean_absolute_difference_in_changes_between_members_as_percent_of_their_mean_size": 2.6}, "HSE06-D3(BJ) against r²SCAN+rVV10": {"on_each_member's_sign": {"agree": 2, "disagree": 0}, "on_each_pair's_order": {"agree": 1, "disagree": 0}, "mean_difference": 0.08, "mean_absolute_difference_as_percent_of_the_mean_size": 4.4, "mean_absolute_difference_in_changes_between_members_as_percent_of_their_mean_size": 9.2}, "ωB97M-V against r²SCAN+rVV10": {"on_each_member's_sign": {"agree": 2, "disagree": 0}, "on_each_pair's_order": {"agree": 1, "disagree": 0}, "mean_difference": 0.12, "mean_absolute_difference_as_percent_of_the_mean_size": 6.5, "mean_absolute_difference_in_changes_between_members_as_percent_of_their_mean_size": 2.6}}}, {"quantity": "the fastest reaction's barrier from the bound molecule, in eV", "methods_and_checks": ["Each member is the first loss from one small, full layer, of a molecule from its better-held half (or of the nearest pairs, for a disulfide). A molecule's going back as it came is left out of the losses by heat. Which sorts were searched depends on what lies near those molecules, such as a proton of the face's, so a difference between members may be their packings' doing. A lower path, or another reaction altogether, may exist. Plane-wave PAW DFT on slabs in the DFT code. Learned potentials proposed the structures, r²SCAN+rVV10 converged them, and any other method is a single point on those. Energies have no zero-point terms. The fastest of the searched reactions is taken for each member, by transition-state theory at 250 °C and 10 Pa, so its sort can change along the series. No rate can exceed the gas's collisions with a site. A star marks what is bound to the surface, and an amorphous face is one small patch, whose sites may not be typical. A product can fall back until its by-product leaves, or until a further step uses it up, which is assumed to take a second. An H atom that splits off an arriving molecule on a metal is assumed not to return. This method's transition states missed our check against measurements: r²SCAN+rVV10 put 18 of 19, mostly of small molecules on silicon and metals, lower against the gas than experiments do, and was off by 0.38 eV on average (76% of their mean size, or 3.7 decades in a rate at 250 °C), and rev-vdW-DF2 by 0.30 eV (59%). A second check judged r²SCAN+rVV10's mean errors by pass marks that we fixed beforehand. Its measurements are mostly of small molecules, and its desorptions mostly of weakly bound ones, near 200 K. The 55 free-energy barriers to desorption from metals were 22% off, mostly too high, which passes, but is no better than guessing one value for all (rev-vdW-DF2 was 30% off, mostly too low, and misses). Without Au and Ag r²SCAN+rVV10's error is 32%, which would miss. The 31 on bare oxides and graphite were 18% off, which passes (rev-vdW-DF2 was 29% off, and misses). The 20 prefactors of desorption were 1.5 decades off, mostly too high, which only just passes, but is no better than guessing one value for all. The 16 free-energy barriers to a first reaction on metals were 26% off, mostly too low, which misses (rev-vdW-DF2 was 26% off, mostly too low, and misses). The 14 free-energy barriers to a layer's decomposition on metals were 51% off, mostly too high, which misses, and is no better than guessing one value for all (rev-vdW-DF2 was 50% off, and misses). The worst was four times too high, in a perfect layer that left its fragments no free site, and 3 more layers gave no value. The 10 chances that a precursor reacts at a collision were 4.2 decades off, too high in 8, which misses, and is no better than guessing one value for all (rev-vdW-DF2 was 4.0 decades off, too high in 8, and misses). About half of those references are our estimates from the dose that saturates a face, whereas the calculation is for its best site. The 12 chances that H₂ or CH₄ reacts at a collision with a metal were 1.6 decades off, too high in 12, which passes (rev-vdW-DF2 was 1.0 decades off, too high in 10, and passes). The 43 full layers' densities were 27% off, which misses. On metals the outcome was right for 42 of 43 molecules that react on heating, and 18 of 27 that leave whole, which misses. Another 5 of its slowest cases hadn't ended. No rate was checked for a precursor of Mo, Ru or Hf, on a native oxide, or for any precursor on a layer. These are calculated steps on ideal slabs, and no forecast of whether or where a film grows, even where the methods agree. A rule that we built on such steps called 22 of 50 published cases of selective deposition rightly (44%), where always saying “no selectivity” gets 25."], "members": [{"member": "H₂ [hydrogen]", "note": "C₃H₉Si* + H₂ → C₃H₁₀Si + H*.", "r²SCAN+rVV10": 2.62, "rev-vdW-DF2": 2.55, "optB88-vdW": 2.64, "HSE06-D3(BJ)": 2.65, "ωB97M-V": 2.78}, {"member": "H₂O [water]", "note": "C₃H₉Si* + H₂O → C₃H₁₀OSi + H*.", "r²SCAN+rVV10": 1.51, "rev-vdW-DF2": 1.4, "optB88-vdW": 1.48, "HSE06-D3(BJ)": 1.55, "ωB97M-V": 1.57}], "agreement": {"margin": 0.03, "all methods": {"on_each_member's_sign": {"agree": 2, "disagree": 0}, "on_each_pair's_order": {"agree": 1, "disagree": 0}}, "rev-vdW-DF2 against r²SCAN+rVV10": {"on_each_member's_sign": {"agree": 2, "disagree": 0}, "on_each_pair's_order": {"agree": 1, "disagree": 0}, "mean_difference": -0.09, "mean_absolute_difference_as_percent_of_the_mean_size": 4.4, "mean_absolute_difference_in_changes_between_members_as_percent_of_their_mean_size": 3.6}, "optB88-vdW against r²SCAN+rVV10": {"on_each_member's_sign": {"agree": 2, "disagree": 0}, "on_each_pair's_order": {"agree": 1, "disagree": 0}, "mean_difference": -0.005, "mean_absolute_difference_as_percent_of_the_mean_size": 1.2, "mean_absolute_difference_in_changes_between_members_as_percent_of_their_mean_size": 4.5}, "HSE06-D3(BJ) against r²SCAN+rVV10": {"on_each_member's_sign": {"agree": 2, "disagree": 0}, "on_each_pair's_order": {"agree": 1, "disagree": 0}, "mean_difference": 0.035, "mean_absolute_difference_as_percent_of_the_mean_size": 1.7, "mean_absolute_difference_in_changes_between_members_as_percent_of_their_mean_size": 0.9}, "ωB97M-V against r²SCAN+rVV10": {"on_each_member's_sign": {"agree": 2, "disagree": 0}, "on_each_pair's_order": {"agree": 1, "disagree": 0}, "mean_difference": 0.11, "mean_absolute_difference_as_percent_of_the_mean_size": 5.3, "mean_absolute_difference_in_changes_between_members_as_percent_of_their_mean_size": 9.0}}}, {"quantity": "the fastest reaction's effective free-energy barrier G at 250 °C and 10 Pa, in eV, such that its rate for a site is (kT/h) exp(−G/kT)", "methods_and_checks": ["Each member is the first loss from one small, full layer, of a molecule from its better-held half (or of the nearest pairs, for a disulfide). A molecule's going back as it came is left out of the losses by heat. Which sorts were searched depends on what lies near those molecules, such as a proton of the face's, so a difference between members may be their packings' doing. A lower path, or another reaction altogether, may exist. Plane-wave PAW DFT on slabs in the DFT code. Learned potentials proposed the structures, r²SCAN+rVV10 converged them, and any other method is a single point on those. Energies have no zero-point terms. The fastest of the searched reactions is taken for each member, by transition-state theory at 250 °C and 10 Pa, so its sort can change along the series. No rate can exceed the gas's collisions with a site. A star marks what is bound to the surface, and an amorphous face is one small patch, whose sites may not be typical. A product can fall back until its by-product leaves, or until a further step uses it up, which is assumed to take a second. An H atom that splits off an arriving molecule on a metal is assumed not to return. This method's transition states missed our check against measurements: r²SCAN+rVV10 put 18 of 19, mostly of small molecules on silicon and metals, lower against the gas than experiments do, and was off by 0.38 eV on average (76% of their mean size, or 3.7 decades in a rate at 250 °C), and rev-vdW-DF2 by 0.30 eV (59%). A second check judged r²SCAN+rVV10's mean errors by pass marks that we fixed beforehand. Its measurements are mostly of small molecules, and its desorptions mostly of weakly bound ones, near 200 K. The 55 free-energy barriers to desorption from metals were 22% off, mostly too high, which passes, but is no better than guessing one value for all (rev-vdW-DF2 was 30% off, mostly too low, and misses). Without Au and Ag r²SCAN+rVV10's error is 32%, which would miss. The 31 on bare oxides and graphite were 18% off, which passes (rev-vdW-DF2 was 29% off, and misses). The 20 prefactors of desorption were 1.5 decades off, mostly too high, which only just passes, but is no better than guessing one value for all. The 16 free-energy barriers to a first reaction on metals were 26% off, mostly too low, which misses (rev-vdW-DF2 was 26% off, mostly too low, and misses). The 14 free-energy barriers to a layer's decomposition on metals were 51% off, mostly too high, which misses, and is no better than guessing one value for all (rev-vdW-DF2 was 50% off, and misses). The worst was four times too high, in a perfect layer that left its fragments no free site, and 3 more layers gave no value. The 10 chances that a precursor reacts at a collision were 4.2 decades off, too high in 8, which misses, and is no better than guessing one value for all (rev-vdW-DF2 was 4.0 decades off, too high in 8, and misses). About half of those references are our estimates from the dose that saturates a face, whereas the calculation is for its best site. The 12 chances that H₂ or CH₄ reacts at a collision with a metal were 1.6 decades off, too high in 12, which passes (rev-vdW-DF2 was 1.0 decades off, too high in 10, and passes). The 43 full layers' densities were 27% off, which misses. On metals the outcome was right for 42 of 43 molecules that react on heating, and 18 of 27 that leave whole, which misses. Another 5 of its slowest cases hadn't ended. No rate was checked for a precursor of Mo, Ru or Hf, on a native oxide, or for any precursor on a layer. These are calculated steps on ideal slabs, and no forecast of whether or where a film grows, even where the methods agree. A rule that we built on such steps called 22 of 50 published cases of selective deposition rightly (44%), where always saying “no selectivity” gets 25."], "members": [{"member": "H₂ [hydrogen]", "note": "C₃H₉Si* + H₂ → C₃H₁₀Si + H*. In r²SCAN+rVV10 that rate is 10^-22.7 s⁻¹.", "r²SCAN+rVV10": 3.71, "rev-vdW-DF2": 3.63, "optB88-vdW": 3.71, "HSE06-D3(BJ)": 3.72, "ωB97M-V": 3.86}, {"member": "H₂O [water]", "note": "C₃H₉Si* + H₂O → C₃H₁₀OSi + H*. In r²SCAN+rVV10 that rate is 10^-10.3 s⁻¹.", "r²SCAN+rVV10": 2.42, "rev-vdW-DF2": 2.44, "optB88-vdW": 2.45, "HSE06-D3(BJ)": 2.57, "ωB97M-V": 2.52}], "agreement": {"margin": 0.05, "all methods": {"on_each_member's_sign": {"agree": 2, "disagree": 0}, "on_each_pair's_order": {"agree": 1, "disagree": 0}}, "rev-vdW-DF2 against r²SCAN+rVV10": {"on_each_member's_sign": {"agree": 2, "disagree": 0}, "on_each_pair's_order": {"agree": 1, "disagree": 0}, "mean_difference": -0.03, "mean_absolute_difference_as_percent_of_the_mean_size": 1.6, "mean_absolute_difference_in_changes_between_members_as_percent_of_their_mean_size": 7.8}, "optB88-vdW against r²SCAN+rVV10": {"on_each_member's_sign": {"agree": 2, "disagree": 0}, "on_each_pair's_order": {"agree": 1, "disagree": 0}, "mean_difference": 0.015, "mean_absolute_difference_as_percent_of_the_mean_size": 0.5, "mean_absolute_difference_in_changes_between_members_as_percent_of_their_mean_size": 2.3}, "HSE06-D3(BJ) against r²SCAN+rVV10": {"on_each_member's_sign": {"agree": 2, "disagree": 0}, "on_each_pair's_order": {"agree": 1, "disagree": 0}, "mean_difference": 0.08, "mean_absolute_difference_as_percent_of_the_mean_size": 2.6, "mean_absolute_difference_in_changes_between_members_as_percent_of_their_mean_size": 10.9}, "ωB97M-V against r²SCAN+rVV10": {"on_each_member's_sign": {"agree": 2, "disagree": 0}, "on_each_pair's_order": {"agree": 1, "disagree": 0}, "mean_difference": 0.125, "mean_absolute_difference_as_percent_of_the_mean_size": 4.1, "mean_absolute_difference_in_changes_between_members_as_percent_of_their_mean_size": 3.9}}}]}